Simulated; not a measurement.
{"formula": "RbK2AcCl6", "space_group": "P2_1/c", "property": "electric field gradients and quadrupole couplings", "method": {"name": "r²SCAN+rVV10", "program": "dft", "known_error": "In our tests on 74 crystals, 83 quadrupole couplings of various elements lay typically 10% from the measured ones, and within 25% four times in five, though small ones can be far off."}, "notes": ["The gradients are for atoms at rest. Vzz is the tensor's principal value of largest size. A coupling is the size of eQVzz/h, for the isotope's tabulated quadrupole moment Q (Stone, IAEA, INDC(NDS)-0833, 2021). A site's number counts its element's sites in the structure's order.", "We haven't compared a gradient at Ac with measurement, so the known error doesn't cover it.", "The values leave out spin–orbit coupling.", "The remaining notes are on the crystal's structure and ground state.", "The gap of a halide in r²SCAN+rVV10 is typically 25 to 35% too narrow, by our tests."], "caution": "Some of these results are doubtful; see the notes after them.", "structure": {"cell": {"a": 7.628, "b": 8.255, "c": 12.7, "beta": 121.85}, "sites": [["Rb", "2a", 0, 0, 0], ["K", "4e", 0.2007, 0.0767, 0.7303], ["Ac", "2d", 0.5, 0, 0.5], ["Cl", "4e", 0.135, 0.1689, 0.446], ["Cl", "4e", 0.2342, 0.7191, 0.3992], ["Cl", "4e", 0.4232, 0.0929, 0.2606]], "relaxed_in": "r²SCAN+rVV10", "starting_structure": "a calculated one from the Alexandria database"}, "values": {"sites": {"Rb": {"Vzz_1e21_V_per_m2": -2.96, "asymmetry": 0.63, "isotope": "87Rb", "quadrupole_coupling_size_MHz": 9.56, "highest_NQR_line_MHz": 5.09}, "K": {"Vzz_1e21_V_per_m2": 1.38, "asymmetry": 0.74, "isotope": "39K", "quadrupole_coupling_size_MHz": 2.01, "highest_NQR_line_MHz": 1.09}, "Ac": {"Vzz_1e21_V_per_m2": 9.35, "asymmetry": 0.66}, "Cl1": {"Vzz_1e21_V_per_m2": -1.26, "asymmetry": 0.61, "Vzz_axis": "at 86° to its shortest bond (to Ac)", "isotope": "35Cl", "quadrupole_coupling_size_MHz": 2.48, "highest_NQR_line_MHz": 1.32}, "Cl2": {"Vzz_1e21_V_per_m2": 2.22, "asymmetry": 0.86, "Vzz_axis": "towards a neighbouring Ac", "isotope": "35Cl", "quadrupole_coupling_size_MHz": 4.39, "highest_NQR_line_MHz": 2.45}, "Cl3": {"Vzz_1e21_V_per_m2": -1.39, "asymmetry": 0.42, "Vzz_axis": "at 84° to its shortest bond (to Ac)", "isotope": "35Cl", "quadrupole_coupling_size_MHz": 2.75, "highest_NQR_line_MHz": 1.42}}}, "ground_state": {"method": "r²SCAN+rVV10", "program": "dft", "energy_above_hull_meV_per_atom": 77, "magnetic_order": "none"}, "notes_on_the_results": {"notes": ["By Löwdin's projections, Cl1's p orbital along the axis of Vzz holds 1.88 electrons, and the two across it 1.85 each on average; Cl2's p orbital along the axis of Vzz holds 1.83 electrons, and the two across it 1.89 each on average; Cl3's p orbital along the axis of Vzz holds 1.89 electrons, and the two across it 1.85 each on average. These counts move charge from anions to cations, so they compare only between sites with like neighbours, and to about 0.03 electron. In our tests an imbalance of under 0.2 electron followed the gradient poorly.", "Where the asymmetry is near 1, Vzz's sign and axis say little."]}, "run_times": {"this_property": ["r²SCAN+rVV10 single point with electric field gradients (20 atoms, 60 k-points): 40 s on 16 vCPUs (Intel Xeon).", "r²SCAN+rVV10 single point (20 atoms, 60 k-points): 50 s on 16 vCPUs (Intel Xeon).", "Together these used 24 vCPU-minutes."]}}